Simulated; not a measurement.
{"formula": "Zr2Pd3Cu", "space_group": "P4mm", "property": "Bader charges", "method": {"name": "r²SCAN, with Bader's analysis of the density", "program": "our DFT code", "known_error": "In our tests on over 100 crystals, our DFT code's and VASP's mean charges of an element differed by 0.01 e in the median, and by about 0.3 e at most, in perchlorates, where our DFT code's match a calculation with all the electrons."}, "notes": ["Sites are numbered by element in the order of the structure's list, and are given only where an element's atoms differ by 0.05 e or more.", "A Bader charge is not an oxidation state: in a salt it's usually smaller, and in an alloy it also counts how the atoms share the space.", "Our own script averages the atoms' charges, and gives any maximum of the density on a bond between two like atoms of a non-metal or metalloid to those atoms.", "Electrons between the atoms, as in an electride, count as an atom's unless the density has a maximum there."], "values": {"mean_charges_e": {"Zr": 1.7, "Pd": -0.98, "Cu": -0.47}, "charges_of_unlike_sites_e": {"Pd1": -1.0, "Pd2": -0.94, "Pd3": -0.99}, "mean_basin_volumes_Å3": {"Zr": 13.2, "Pd": 19.6, "Cu": 15.2}}, "structure": {"cell": {"a": 3.435, "c": 8.52}, "sites": [["Zr", "1a", 0, 0, 0], ["Zr", "1b", 0.5, 0.5, 0.4996], ["Pd", "1a", 0, 0, 0.3227], ["Pd", "1a", 0, 0, 0.6605], ["Pd", "1b", 0.5, 0.5, 0.8474], ["Cu", "1b", 0.5, 0.5, 0.17]], "relaxed_in": "r²SCAN", "starting_structure": "a calculated one from the Open Quantum Materials Database"}, "ground_state": {"method": "r²SCAN", "program": "our DFT code", "energy_above_hull_meV_per_atom": 0, "magnetic_order": "none"}, "run_times": {"this_property": ["Our DFT code, r²SCAN single point with Bader charges (6 atoms, 784 k-points): 25 s on 4 vCPUs (AMD EPYC)."]}}